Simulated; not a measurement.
{"formula": "Zr3SnO4F6", "space_group": "Fm-3m", "property": "electronic permittivity and Born charges", "method": {"name": "HSE06 perturbation theory, with the ions held, on the structure from r²SCAN", "program": "dft", "known_error": "In our tests of HSE06 on 19 crystals without moments, the electronic permittivity was typically 2% from the measured one, and at worst 35% too low."}, "notes": ["The indices and the reflectance, at normal incidence, hold well below the gap and above the vibrations, and the polarisability is by Clausius and Mossotti's relation.", "Tensors have x along a and y in the plane of a and b, and a Born tensor is that of the atom at its site's listed position, with a row for each direction of the field.", "The values leave out spin–orbit coupling.", "The remaining notes are on the crystal's structure and ground state.", "The gap in r²SCAN is typically 20 to 30% too narrow, by our tests."], "caution": "Some of these results are doubtful; see the notes after them.", "values": {"electronic_permittivity": 3.95, "refractive_index": 1.99, "principal_refractive_indices": [1.987, 1.987, 1.987], "birefringence": 0.0, "reflectance_below_the_gap": 0.109, "electronic_polarisability_Å3_per_formula_unit": 19.2, "electronic_permittivity_tensor": [[3.95, 0, 0], [0, 3.95, 0], [0, 0, 3.95]], "born_charges_e": [{"site": "Zr", "mean": 5.11, "tensor": [[4.75, 0, 0], [0, 5.29, 0], [0, 0, 5.29]]}, {"site": "Sn", "mean": 3.61}, {"site": "O", "mean": -2.41, "tensor": [[-2.41, -0.16, -0.16], [-0.16, -2.41, -0.16], [-0.16, -0.16, -2.41]]}, {"site": "F", "mean": -1.55, "tensor": [[-1.06, 0, 0], [0, -1.79, 0.95], [0, 0.95, -1.79]]}]}, "structure": {"cell": {"a": 10.917}, "sites": [["Zr", "24e", 0.2764, 0, 0], ["Sn", "8c", 0.25, 0.25, 0.25], ["O", "32f", 0.3831, 0.3831, 0.3831], ["F", "48h", 0, 0.1639, 0.1639]], "relaxed_in": "r²SCAN", "starting_structure": "a guess, made by putting other elements into another crystal's structure, and relaxing or resizing it with learned potentials"}, "ground_state": {"method": "r²SCAN", "program": "dft", "energy_above_hull_meV_per_atom": 0, "magnetic_order": "none"}, "notes_on_the_results": {"notes": ["The structure's stability wasn't tested in HSE06. In r²SCAN a vibration at Γ is imaginary, at 22i cm⁻¹."]}, "run_times": {"this_property": ["HSE06 single point (28 atoms, 2×2×2 k-mesh): 9 s on 16 vCPUs (Intel Xeon).", "HSE06 DFPT permittivity and Born charges with their ground state (28 atoms, 2×2×2 k-mesh, further k-points of its own for the field's response): 30 s on 16 vCPUs (Intel Xeon).", "Together these used 10 vCPU-minutes."]}}